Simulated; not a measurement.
{"formula": "YAtCl2", "space_group": "C2/m", "property": "relaxed structure and formation energy", "method": {"name": "r²SCAN+rVV10", "program": "our DFT code", "known_error": "On layered crystals in our tests, it missed measured formation enthalpies by 0.08 eV per atom and volumes by 1.9% on average."}, "notes": ["A learned potential took the relaxation's first steps, and DFT finished it. No distortion of lower symmetry was looked for, except any that an order of spins or orbitals brings, so the crystal may be unstable against one.", "The values with spin–orbit coupling rest on a further run, with no atom moved. All the others leave it out. In our tests on six compounds, our DFT code and VASP differed by 0.01 eV per atom on average in the coupling's effect on the formation energy.", "The hull is built from a list of measured and predicted phases of these elements, in the same method. Most of those were relaxed by a learned potential and then loosely by DFT, which in a few left the potential's cell as it was.", "Our list of phases has no other structure of this formula, so none was compared.", "Nearly all the compounds of At from which the hull is built are copies of like elements' compounds, so a missing competing phase is likelier than usual.", "Spin–orbit coupling, left out unless a result names it, is strong in At. In our r²SCAN tests it raised four astatides' formation energies by 0.2 eV per At atom, lowered KAtF₄'s by as much, and narrowed the astatides' gaps by up to 0.9 eV.", "Astatine has no stable isotope, so this crystal is radioactive.", "The gap of a halide in r²SCAN+rVV10 is typically 25 to 35% too narrow, by our tests.", "With spin–orbit coupling a gap in r²SCAN+rVV10 is usually too narrow, so it needn't be nearer the real one than the gap without."], "values": {"formation_energy_eV_per_atom": -2.224, "energy_above_hull_meV_per_atom": 25, "band_gap_eV": 3.25, "gap_is_direct": false, "least_direct_gap_eV": 3.49, "density_g_per_cm3": 4.36, "volume_Å3_per_atom": 35.17, "magnetic_order": "none", "formation_energy_with_spin_orbit_eV_per_atom": -2.171, "band_gap_with_spin_orbit_eV": 2.7, "least_direct_gap_with_spin_orbit_eV": 2.86, "dimensions_of_bonding": 2, "is_polar": false, "nearest_neighbours_Å": {"Y–Cl": 2.64, "Y–At": 3.11}, "neighbours": {"Y": "4 Cl (2 at 2.64 and 2 at 2.65 Å) and 2 At at 3.11 Å [YCl₄At₂ octahedron, angles 83 to 95°]", "At": "2 Y at 3.11 Å (91° apart)", "Cl": "2 Y at 2.64 and 2.65 Å (97° apart)"}, "shortest_distances_of_other_pairs_Å": {"Y–Y": 3.98}, "lowest_mixture_of_other_formulas": [{"formula": "YCl3", "space_group": "Cmcm", "share_of_atoms": 0.667, "formation_energy_eV_per_atom": -2.705, "structure_is_from": "our own calculations"}, {"formula": "YAt3", "space_group": "R-3", "share_of_atoms": 0.333, "formation_energy_eV_per_atom": -1.338, "structure_is_by_analogy": true}], "energy_above_that_mixture_meV_per_atom": 25}, "structure": {"cell": {"a": 6.725, "b": 13.084, "c": 6.483, "beta": 99.42}, "sites": [["Y", "4g", 0, 0.1689, 0], ["At", "4i", 0.2277, 0, 0.2833], ["Cl", "8j", 0.2157, 0.3091, 0.2328]], "relaxed_in": "r²SCAN+rVV10", "before_relaxation": {"source": "a guess, made by putting other elements into another crystal's structure, with its cell estimated from like compounds, by learned potentials and a fit to DFT's volumes", "space_group": "C2/m", "cell": {"a": 6.956, "b": 12.741, "c": 6.798, "beta": 102.81}, "sites": [["Y", "4g", 0, 0.1756, 0], ["At", "4i", 0.2279, 0, 0.2921], ["Cl", "8j", 0.2323, 0.3156, 0.224]]}}, "notes_on_the_results": {"notes": ["Through its 4 Cl, Y shares edges with 2 Y. That count leaves out At.", "The strongest bonds, judged by their lengths, form layers, and the shortest contact between those is Cl–Cl at 3.75 Å.", "The formation energy is relative to hcp Y (ferromagnetic in r²SCAN+rVV10, unlike the real metal; the moments lower that metal by about 40 meV per Y atom), solid At₂ (a calculated form, as the solid has never been made) and Cl₂ molecules.", "The YCl₃ in the mixture lies 29 meV per atom below a measured form, which is in space group C2/m (COD 1528118).", "The relaxed crystal is itself among the listed phases, one built by analogy with a form of YICl₂.", "No moments survive from a start with parallel spins.", "The band gap is indirect, from a point near k = (0.64, 0, −0.46) to the zone-boundary point k = (0, 1, 0). The least direct gap lies at the zone-boundary point k = (0, 1, 0). Here k is in the reciprocal axes of the conventional cell."]}, "run_times": {"relaxation_and_ground_state": ["The learned potential PET-MAD, first guess at the structure, which DFT may not use (8 atoms): 11 s on 4 vCPUs (AMD EPYC).", "Our DFT code, r²SCAN+rVV10 single point, 2 runs (8 atoms): 10 s (3×3×3 k-mesh) and 26 s (36 k-points, spin-polarised) on 4 vCPUs (AMD EPYC).", "Our DFT code, r²SCAN+rVV10 relaxation, unconverged (8 atoms, 36 k-points, 31 steps): 3.8 min on 4 vCPUs (AMD EPYC).", "Our DFT code, r²SCAN+rVV10 relaxation (8 atoms, 36 k-points, 2 steps): 19 s on 4 vCPUs (AMD EPYC).", "Our DFT code, r²SCAN+rVV10 relaxation (8 atoms, 135 k-points, 11 steps): 52 s on 16 vCPUs (AMD EPYC).", "Our DFT code, r²SCAN+rVV10 single point with band energies (8 atoms, 36 k-points, bands at 66 k-points): 9 s on 16 vCPUs (AMD EPYC).", "Our DFT code, r²SCAN+rVV10 single point with band energies (8 atoms, 36 k-points, bands at 15 k-points): 12 s on 4 vCPUs (AMD EPYC).", "Our DFT code, r²SCAN+rVV10+SOC single point with band energies, 2 runs (8 atoms, 3×3×3 k-mesh): 29 s (bands at 12 k-points) and 78 s (with a search for the band edges over many further k-points) on 16 vCPUs.", "Together these used 65 vCPU-minutes."]}}